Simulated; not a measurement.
{"formula": "Ca3Cd2In", "space_group": "Cmmm", "property": "orbital make-up of the electronic states", "method": {"name": "r²SCAN, with Löwdin's projections of the states", "program": "our DFT code", "known_error": "In our tests on 61 crystals, our DFT code and VASP agreed within 0.05 eV on a centre and 1 point on a share nine times in ten, but another choice of orbitals often changes a share by 10 to 60% of itself, and typically moves a centre by 0.1 eV, or by 0.3 for an early metal's d and 0.7 for a metal's p."}, "notes": ["Our DFT code projects the states on free atoms' orbitals, made orthogonal by Löwdin's method, and our own script averages over energy, so counts and shares are approximate.", "A shell's centre is the mean energy of the middle 80% of its filled states, over all its element's atoms, and its marks are the means around their 10% and 90% points. Its count includes its share of the bonds, so a formally empty shell has one too.", "In our tests against measurement (in arXiv:1505.05245 and arXiv:2007.11150), r²SCAN put the d states of Zn and Cd 1.6 to 3.2 eV too high.", "Energies are from the Fermi level, and states are counted down to −17 eV. A shell may have gaps between its marks, so its centre is a mean and needn't be a level. Weight in a distant band can pull a mark far out, and the centre too.", "Densities of states are of both spins, and are converged to about 5%, except beside narrow peaks and in dips. Those at the Fermi level are averaged over about 0.1 eV, so beside a steep edge they take in its tail.", "The rest of the states lies in shells that aren't named, such as most elements' outer s, or in no orbital, as between the atoms. Most metals' empty p shells aren't projected on, so their neighbours' counts and shares take in part of that weight.", "The empty d shell of Ca is projected on for the shares, and not for the counts.", "The d shell of Ca is wide enough to take in part of the neighbours' states, so its weight at the Fermi level can be too high.", "These states are calculated without spin–orbit coupling, which would split In 5p."], "structure": {"cell": {"a": 5.395, "b": 16.205, "c": 3.837}, "sites": [["Ca", "2a", 0, 0, 0], ["Ca", "4i", 0, 0.3325, 0], ["Cd", "4j", 0, 0.1657, 0.5], ["In", "2c", 0.5, 0, 0.5]], "relaxed_in": "r²SCAN", "starting_structure": "a calculated one from the Alexandria database"}, "values": {"filled_shells": {"Cd 4d": {"electrons_per_atom": 10.0, "centre_eV": -8.97, "lower_mark_eV": -9.1, "upper_mark_eV": -8.9}, "In 5s": {"electrons_per_atom": 1.7, "centre_eV": -5.23, "lower_mark_eV": -6.6, "upper_mark_eV": -2.5}, "In 5p": {"electrons_per_atom": 3.3, "centre_eV": -1.4, "lower_mark_eV": -3.8, "upper_mark_eV": -0.4}}, "states_at_the_fermi_level_per_eV_per_atom": 0.54, "mean_states_per_eV_per_atom_in_ranges_from_the_fermi_level": {"−1.5 to 0 eV": 0.59, "−0.3 to 0 eV": 0.52, "0 to 0.3 eV": 0.54, "0 to 1.5 eV": 0.47}, "shares_at_the_fermi_level_percent": {"Ca 3d": 48, "In 5p": 15, "In 5s": 1, "the rest": 35}, "states_at_the_fermi_level_per_eV_per_atom_of_its_element": {"Ca 3d": 0.52, "Cd 4d": 0.006, "In 5s": 0.04, "In 5p": 0.48}}, "ground_state": {"method": "r²SCAN", "program": "our DFT code", "energy_above_hull_meV_per_atom": 4, "magnetic_order": "none"}, "notes_on_the_results": {"notes": ["Within 1.5 eV of the Fermi level the density of states, per eV and atom and averaged over about 0.1 eV, is highest (0.87) at −0.85 eV. It stays above half of that from −1.28 to +0.83 eV. Within 1.5 eV of the Fermi level it is lowest (0.38) at −1.40 eV."]}, "run_times": {"this_property": ["Our DFT code, r²SCAN single point with density of states, 2 runs (6 atoms, 441 k-points, 2,873-point k-mesh for the density of states): 20 to 36 s each on 16 vCPUs (Intel Xeon).", "Of these, the runs added for the analysis of the shells (methods run: r²SCAN) used 9.6 vCPU-minutes.", "Of these, the runs added for the analysis of the Fermi level (methods run: r²SCAN) used 5.3 vCPU-minutes.", "A calculation may also rest on runs that weren't added for it."]}}